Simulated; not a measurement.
{"formula": "Cu2CdSnTe3S", "space_group": "Cm", "property": "point defect", "of": {"defect": "Nd on Cd's site"}, "method": {"name": "r²SCAN+rVV10 supercell at one k-point, searched from several starting structures in PBEsol, corrected for its size, and set against HSE06's band edges, with the 4f electrons of Nd held in the core, as many as Nd³⁺ has", "program": "VASP 6.6.1, with our DFT code for the band edges and the permittivity, and pydefect 0.10.1 for the correction", "known_error": "This sort of defect wasn't checked systematically, but donors' levels deeper than 0.1 eV were 0.4 eV from measured ones on average, and anion vacancies' 0.6 eV; any level at which the 4f shell of Nd gains or loses an electron is missing, and so is any charge that needs one; formation energies were 0.5 eV off for Schottky and Frenkel pairs, nearly all in halides, and a like calculation of neutral oxygen vacancies was 0.8 eV off."}, "notes": ["Charges from +1 to −1 were calculated, in a supercell of 48 atoms whose images lie 11.3 Å apart. There, at one mean-value k-point, away from Γ, VASP relaxed twelve defect structures with PBEsol, and then, with r²SCAN+rVV10, the best at each charge that the defect held. A relaxation stops, often at its first step in the second functional, once it is predicted to gain under 4 meV more in the first or 8 meV in the second, and that gain is counted. One that runs out of steps may have up to 50 meV left. The size correction (after Kumagai and Oba) uses a static permittivity of 12.5 to 14.3 by axis, from our DFT code's perturbation theory with r²SCAN. That functional gives this crystal a direct gap of only 0.22 eV, so the permittivity is a rough one, from a coarse k-mesh that avoids the points of high symmetry.", "The 4f electrons of Nd are held in the core, so any band edge, level or trapping that they would bring is left out.", "Only the nearest neighbours are listed, so longer bonds may be left out.", "The remaining notes are on the crystal's structure and ground state.", "The ground state's two gaps alone don't show whether spin–orbit coupling has inverted the bands.", "r²SCAN+rVV10 puts Cu's and Ag's filled d levels too high, so such a compound's gap is typically 0.6 to 1.1 eV too narrow, and can close."], "caution": "Some of these results are doubtful; see the notes after them.", "values": {"host_band_gap_eV": 0.73, "stable_charges": [1, 0], "further_charges_may_be_stable": true, "transition_levels": [{"charges": "+1/0", "above_valence_band_eV": null, "below_conduction_band_eV": null}], "formation_energy_with_fermi_level_at_valence_band_top_eV": {"+1": 1.63, "0": null, "-1": 3.25}, "formation_energy_with_fermi_level_in_mid_gap_eV": 1.99, "growth_for_these_energies": {"favours_the_defect": "most", "chemical_potentials_from_elements_at_0_K_eV": {"Nd": -4.95, "Cd": -0.81}, "in_equilibrium_with": ["the phases into which the crystal would decompose, in its place", "solid CdTe from the Materials Project", "solid SnTe from the Materials Project", "solid Cu₃SnS₄ from Alexandria", "solid Cu₅Sn₂Te₇ from the Materials Project", "solid NdCuS₂ from the Materials Project"]}}, "structure": {"cell": {"a": 8.544, "b": 8.569, "c": 7.3, "beta": 125.2}, "sites": [["Cu", "4b", 0, 0.2241, 0], ["Cd", "2a", 0.4687, 0, 0.4588], ["Sn", "2a", 0.0053, 0, 0.4693], ["Te", "2a", 0.6062, 0, 0.1873], ["Te", "4b", 0.1336, 0.25, 0.763], ["S", "2a", 0.101, 0, 0.2046]], "relaxed_in": "r²SCAN+rVV10", "starting_structure": "a calculated one from the Open Quantum Materials Database"}, "ground_state": {"method": "r²SCAN+rVV10", "program": "our DFT code", "energy_above_hull_meV_per_atom": 32, "magnetic_order": "none"}, "notes_on_the_results": {"notes": ["Aligned by the mean electrostatic potential, HSE06's valence-band top lies 0.44 eV below r²SCAN+rVV10's, and its conduction-band bottom 0.11 eV above r²SCAN+rVV10's, whose gap is 0.18 eV with the supercell's settings. These values leave out spin–orbit coupling, which narrows the ground state's gap by 0.08 eV. Unless it is said below, a deep level stays put while those edges move, so its depth changes by that edge's shift.", "The level (+1/0) isn't settled: at a charge of 0, not every starting structure settled in the search for a distortion that traps its electron. It isn't known whether the defect can turn negative.", "At a charge of +1, it has 1 S at 2.69 Å, 4 Te at 3.02 to 3.59 Å and 1 Cu at 3.14 Å, where Cd had 1 S at 2.57 Å and 3 Te at 2.82 Å, and lies 1.0 Å off the site.", "At a charge of −1 it or the atoms near it can rearrange, but the best such structure that was found misses being stable by 0.19 eV where it comes nearest: it has 1 S at 2.74 Å, 4 Te at 2.98 to 3.65 Å, 1 Cu at 3.18 Å and 1 Sn at 3.19 Å, where Cd had 1 S at 2.57 Å and 3 Te at 2.82 Å, and lies 1.1 Å off the site, and one Te atom has moved 0.7 Å towards the defect's site.", "These energies put the crystal 32 meV per atom above its competing phases of other formulas, so it is taken as level with them, which narrows the chemical potentials' range or fixes them.", "These further numbers aren't settled. By r²SCAN+rVV10's own states, at +1, 0 and −1, (+1/0) lies 0.06 eV inside the conduction band. At a charge of 0 the search for a trapped electron found one that is bound by 0.00 eV, but only 18% of it lies on its leading atom. The distortion that traps the electron costs 0.39 eV, so that its light would peak at 0.34 eV.", "These numbers aren't settled, and are only for information. With the Fermi level at the valence-band top, the formation energy came out at 2.34 eV or less at a charge of 0. A bound isn't a run's energy, but that of the next charge with a weakly bound carrier added."]}, "run_times": {"this_property": ["Our DFT code, r²SCAN single point, 2 runs (8 atoms): 8 s (45 k-points) and 16 s (180 k-points) on 4 vCPUs (AMD EPYC).", "Our DFT code, r²SCAN single point with band energies (8 atoms, 5×5×5 k-mesh, bands at 172 k-points): 20 s on 16 vCPUs (AMD EPYC).", "Our DFT code, r²SCAN single point with band energies, 2 runs (8 atoms, 5×5×5 k-mesh): 13 s (bands at 10 k-points) and 15 s (bands at 15 k-points) on 4 vCPUs (AMD EPYC).", "Our DFT code, HSE06 single point with band energies, 2 runs (8 atoms, 75 k-points): 96 s (bands at 5 k-points) and 2.2 min (bands at 3 k-points) on 16 vCPUs.", "Our DFT code, HSE06 single point (8 atoms, 75 k-points): 1.9 min on 16 vCPUs (Intel Xeon).", "Our DFT code, r²SCAN single point with band energies (8 atoms, 100 k-points, bands at 4 k-points): 23 s on 4 vCPUs (Intel Xeon 6975P-C).", "Our DFT code, r²SCAN DFPT permittivity and Born charges with their ground state (8 atoms, 45 k-points): 7.6 min on 4 vCPUs (AMD EPYC 9R45).", "Our DFT code, r²SCAN DFPT Γ-point phonons with their ground state (8 atoms, 45 k-points): 41 min on 4 vCPUs (Intel Xeon 6975P-C).", "pydefect, finite-size charge corrections, 15 runs: 2 to 3 s each on 4 vCPUs (AMD EPYC), summing to 37 s.", "Its runs, timed or not, include those on the perfect crystal, and any on an element, but not those behind its hull of competing phases."]}}